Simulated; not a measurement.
{"material": "amorphous SiO₂/largely crystalline HfO₂ with an oxide layer of 50% Cs and 50% Gd", "family": "dipole layers between amorphous silica and largely crystalline hafnia", "design": {"dopant": "Gd", "codopant": "Cs", "share": 50}, "added_cations_1e14_per_cm2": {"Cs": 3.63, "Gd": 3.63}, "method": "Learned potentials made this structure. NEP89 quenched the two films, and PET-MAD relaxed them, and then, with every mass set to 25 u, melted the middle of the stack at 5000 K, held it at 3200 K for 4.5 ps, cooled it to 1400 K in 9 ps and then to 100 K, and relaxed it. r²SCAN in VASP at 420 eV (PAW, Γ point, dipole correction) then relaxed it for up to 12 steps, towards 0.12 eV/Å. Atoms tagged 0 stayed where the potentials put them, and those tagged 2 moved as one body. A threshold shift is the vacuum step of a blank, which is the same stack with a layer of HfO₂, less this stack's. The learned potential is poor for open 4f shells, so it melted Y in place of Gd, and only the DFT relaxation tells the two apart. There Gd is trivalent, with its 4f electrons held in the core, so their levels are left out of the gap. Our DFT code has no PAW file of Eu, Gd or Yb with 4f in the core, so VASP calculated these cells. The undoped ones are our DFT code's.", "check_against_measurements": "This method missed its check: for six elements, differences between mean shifts were 0.32 V off, where 0.25 was allowed and predicting no change gives 0.44. That supports a large change's direction, and not its size. The other quantities are unchecked. No measured shift was compared for Cs. Measured with Gd alone, in other stacks: about −0.35 V from a cap of unknown dose, though +0.11 V without the gate's silicon overlayer (Caraveo-Frescas et al., Applied Physics Letters, 2012).", "limits": "There is no silicon channel, gate metal or fixed charge, and the layer was put at the interface by hand. The potentials have no explicit long-range electrostatics. PET-MAD's energies favour large dipoles more than r²SCAN's do, so it probably exaggerates differences between layers. The slab's free faces can set its gap. The melt's height is fixed by an assumed volume for each oxide, which the added thickness mostly repeats.", "note": "This is one small glass. Its step scatters from glass to glass by 0.6 to 1.2 V, depending on the layer, so only the mean of many is a prediction. A state's shares are of its weight inside VASP's PAW spheres, and another division would give other shares.", "zero_of_the_shifts": "The blank only adds HfO₂ to HfO₂, which should shift nothing, yet its vacuum step lies 0.26 ± 0.05 V from that of the stack with no layer, for an unknown cause. So the zero of these shifts is unsure by about that much, and those from the blank were mostly more negative than the measured ones.", "threshold_shift_of_all_cells_V": {"mean": -1.103, "standard_error": 0.09, "cells": 126, "mean_from_the_stack_with_no_layer": -0.842}, "r2SCAN": {"vacuum_step_hafnia_less_silica_eV": -0.176, "slab_gap_eV": 3.737, "highest_filled_state_shares": {"O": 0.91, "Si": 0.0, "Hf": 0.08, "Gd": 0.01, "Cs": 0.01}, "lowest_empty_state_shares": {"O": 0.5, "Si": 0.39, "Hf": 0.04, "Gd": 0.03, "Cs": 0.05}, "threshold_shift_V": -1.463, "largest_force_left_eV_per_angstrom": 0.139, "dopants": {"Cs": {"effective_coordination_number": 7.32, "oxygen_bond_angstrom": 3.213, "share_of_its_oxygens_on_Si": 0.54, "share_of_its_oxygens_on_Hf": 0.46}, "Gd": {"effective_coordination_number": 5.25, "oxygen_bond_angstrom": 2.268, "share_of_its_oxygens_on_Si": 0.05, "share_of_its_oxygens_on_Hf": 0.95}}, "Si_O_Si_bridges": 48, "oxygens_on_one_Si": 1, "O_O_bonds": 0}, "HSE06_on_that_structure": {"slab_gap_eV": 4.606}, "structure_from_the_learned_potentials": {"cell_angstrom": [10.5, 10.5, 30.0], "elements": "O O Si O Si O Si O O O O Si O Si O O Si O O O O O O Si O O O O Si O O O Si Si Si O O Si O O Si O Si O O Si Si O O Si O Si Si O Si Si O O O O O O O O O O O Si O O Si Si O O Hf Hf O O O Hf Hf O O O O Hf Hf O Hf O Hf Hf O O O O O O O Hf Hf O O O O O O O O O Hf Hf O O O Hf Hf O O Hf O Hf O O O O Hf O Hf Hf O Hf Hf O O O O O Hf O Hf O O O Gd Cs Cs O Cs O Gd O O O O Cs O Gd Gd O", "tags": "0000110011101101010100000011000010000101101100111010111101000110010010101112212211121221222121112122111121111221121212222122211122211222121212211111111111111111", "positions_angstrom": [[2.664, 7.051, 7.501], [5.564, 3.476, 7.972], [6.219, 0.589, 7.002], [2.446, 10.055, 8.912], [4.333, 4.071, 11.84], [6.318, 10.077, 10.058], [6.163, 3.412, 6.472], [1.375, 8.033, 5.468], [8.042, 9.183, 11.907], [6.728, 6.6, 10.128], [10.247, 8.198, 11.888], [8.824, 4.387, 7.29], [4.927, 5.623, 11.916], [6.54, 1.998, 12.19], [7.292, 1.156, 8.114], [0.618, 5.566, 11.426], [5.41, 6.345, 5.978], [4.124, 7.08, 9.871], [6.736, 7.254, 5.669], [0.271, 9.944, 10.23], [0.376, 8.959, 7.72], [8.032, 5.595, 7.97], [9.531, 3.603, 8.53], [0.558, 3.048, 8.552], [3.46, 4.846, 8.551], [6.916, 9.828, 6.268], [5.377, 3.09, 12.69], [6.704, 2.108, 10.577], [0.179, 8.973, 6.121], [4.008, 6.889, 5.284], [3.392, 2.081, 8.572], [5.607, 4.732, 5.654], [1.122, 3.98, 11.54], [7.649, 8.38, 6.46], [3.836, 6.4, 8.428], [9.908, 4.815, 6.149], [5.872, 1.86, 6.005], [9.542, 9.876, 11.341], [5.21, 6.528, 7.577], [1.308, 7.644, 9.813], [9.595, 1.913, 13.176], [7.77, 8.082, 8.07], [5.336, 6.894, 10.926], [9.298, 6.768, 9.924], [9.162, 8.438, 5.822], [3.307, 0.58, 7.95], [7.948, 6.793, 9.037], [9.96, 0.436, 12.564], [0.096, 3.13, 12.523], [0.934, 4.253, 6.044], [2.699, 4.027, 12.166], [4.21, 3.451, 8.836], [7.308, 0.858, 9.7], [6.125, 0.415, 12.535], [1.12, 9.15, 9.145], [6.51, 9.589, 11.589], [0.987, 2.714, 5.422], [4.53, 3.496, 10.385], [1.383, 4.032, 7.573], [1.86, 5.415, 5.41], [4.829, 0.07, 7.698], [1.117, 3.233, 10.083], [8.712, 0.504, 10.339], [2.594, 0.757, 6.495], [7.766, 3.491, 6.49], [8.001, 2.344, 12.842], [0.278, 0.039, 5.615], [2.464, 6.873, 5.881], [5.569, 8.249, 11.839], [0.528, 1.597, 7.804], [0.154, 7.058, 10.806], [1.073, 1.298, 6.274], [2.161, 8.454, 19.448], [1.841, 5.276, 19.066], [0.937, 3.498, 18.816], [2.45, 8.754, 24.295], [0.979, 8.757, 22.902], [4.704, 9.171, 18.903], [8.95, 8.765, 22.694], [2.452, 1.752, 24.294], [8.587, 8.57, 20.475], [7.082, 6.589, 17.051], [9.282, 5.881, 18.662], [1.304, 0.005, 24.716], [10.201, 0.107, 21.123], [2.451, 5.25, 24.292], [10.367, 3.503, 23.179], [7.72, 0.087, 20.556], [7.704, 5.255, 24.279], [3.749, 7.003, 24.665], [5.114, 7.004, 23.189], [3.758, 1.73, 20.683], [3.748, 0.003, 24.67], [7.272, 7.029, 20.399], [2.05, 2.765, 17.354], [7.149, 1.217, 17.781], [8.95, 1.754, 22.697], [10.103, 3.49, 20.887], [0.982, 5.253, 22.896], [5.112, 0.004, 23.192], [5.973, 7.093, 18.553], [3.878, 10.237, 16.163], [2.386, 2.988, 20.163], [10.231, 1.537, 18.887], [3.696, 8.758, 22.709], [4.732, 1.571, 18.835], [9.996, 7.09, 21.007], [4.898, 3.369, 21.114], [2.165, 0.162, 18.005], [6.226, 8.755, 22.896], [5.115, 3.503, 23.189], [3.536, 1.486, 17.13], [4.81, 2.921, 16.611], [6.228, 1.752, 22.902], [7.54, 3.674, 16.688], [10.369, 7.004, 23.178], [3.694, 8.915, 20.645], [9.001, 7.007, 24.647], [6.558, 0.002, 24.714], [7.703, 8.756, 24.281], [8.954, 5.256, 22.694], [6.147, 3.215, 18.046], [1.304, 3.504, 24.716], [8.999, 0.007, 24.657], [3.7, 1.751, 22.708], [2.447, 0.122, 20.798], [0.89, 10.306, 19.503], [5.522, 5.009, 18.884], [7.706, 1.753, 24.285], [10.366, 0.007, 23.182], [3.748, 3.5, 24.665], [3.128, 8.788, 17.408], [8.959, 1.79, 20.556], [6.228, 5.255, 22.895], [6.559, 3.508, 24.71], [1.306, 7.002, 24.71], [4.507, 7.066, 20.852], [8.999, 3.506, 24.65], [8.672, 5.391, 16.814], [3.7, 5.25, 22.709], [6.309, 0.009, 19.162], [0.982, 1.755, 22.9], [6.56, 7.006, 24.709], [7.222, 8.835, 18.68], [3.709, 5.042, 20.345], [6.392, 8.986, 15.306], [8.192, 5.516, 12.903], [10.11, 3.849, 17.299], [10.475, 8.848, 14.811], [5.048, 0.007, 21.052], [0.588, 7.046, 18.781], [1.544, 7.777, 16.903], [9.959, 8.977, 19.006], [9.492, 6.141, 15.3], [7.627, 3.086, 19.736], [2.491, 5.146, 15.643], [4.406, 7.263, 17.28], [8.43, 5.191, 20.525], [9.06, 2.066, 16.845], [9.686, 1.817, 14.772]]}, "structure_after_r2SCAN": {"cell_angstrom": [10.5, 10.5, 30.0], "elements": "O O Si O Si O Si O O O O Si O Si O O Si O O O O O O Si O O O O Si O O O Si Si Si O O Si O O Si O Si O O Si Si O O Si O Si Si O Si Si O O O O O O O O O O O Si O O Si Si O O Hf Hf O O O Hf Hf O O O O Hf Hf O Hf O Hf Hf O O O O O O O Hf Hf O O O O O O O O O Hf Hf O O O Hf Hf O O Hf O Hf O O O O Hf O Hf Hf O Hf Hf O O O O O Hf O Hf O O O Gd Cs Cs O Cs O Gd O O O O Cs O Gd Gd O", "tags": "0000110011101101010100000011000010000101101100111010111101000110010010101112212211121221222121112122111121111221121212222122211122211222121212211111111111111111", "positions_angstrom": [[2.664, 7.051, 7.501], [5.564, 3.476, 7.972], [6.219, 0.589, 7.002], [2.446, 10.055, 8.912], [4.374, 4.07, 11.833], [6.279, 10.112, 10.085], [6.163, 3.412, 6.472], [1.375, 8.033, 5.468], [8.025, 9.196, 11.914], [6.741, 6.622, 10.134], [10.213, 8.21, 11.827], [8.824, 4.387, 7.29], [4.954, 5.629, 11.916], [6.605, 2.012, 12.238], [7.292, 1.156, 8.114], [0.668, 5.6, 11.374], [5.41, 6.345, 5.978], [4.132, 7.075, 9.871], [6.736, 7.254, 5.669], [0.345, 9.974, 10.278], [0.376, 8.959, 7.72], [8.032, 5.595, 7.97], [9.531, 3.603, 8.53], [0.558, 3.048, 8.552], [3.46, 4.846, 8.551], [6.916, 9.828, 6.268], [5.42, 3.103, 12.697], [6.829, 2.117, 10.623], [0.179, 8.973, 6.121], [4.008, 6.889, 5.284], [3.392, 2.081, 8.572], [5.607, 4.732, 5.654], [1.178, 4.027, 11.481], [7.649, 8.38, 6.46], [3.836, 6.4, 8.428], [9.908, 4.815, 6.149], [5.872, 1.86, 6.005], [9.541, 9.852, 11.328], [5.21, 6.528, 7.577], [1.317, 7.662, 9.791], [9.701, 1.978, 13.1], [7.77, 8.082, 8.07], [5.35, 6.904, 10.932], [9.319, 6.763, 9.878], [9.162, 8.438, 5.822], [3.307, 0.58, 7.95], [7.948, 6.792, 9.037], [9.947, 0.455, 12.529], [0.087, 3.189, 12.364], [0.934, 4.253, 6.044], [2.736, 4.035, 12.118], [4.21, 3.451, 8.836], [7.314, 0.846, 9.704], [6.139, 0.444, 12.552], [1.118, 9.17, 9.148], [6.49, 9.61, 11.619], [0.987, 2.714, 5.422], [4.578, 3.488, 10.376], [1.383, 4.032, 7.573], [1.86, 5.415, 5.41], [4.829, 0.07, 7.698], [1.182, 3.256, 10.038], [8.731, 0.384, 10.236], [2.594, 0.757, 6.495], [7.766, 3.491, 6.49], [8.061, 2.334, 12.939], [0.278, 0.039, 5.615], [2.464, 6.873, 5.881], [5.542, 8.266, 11.838], [0.528, 1.597, 7.804], [0.158, 7.06, 10.767], [1.073, 1.298, 6.274], [3.625, 9.49, 19.123], [3.309, 6.249, 18.587], [2.429, 4.469, 18.3], [3.884, 9.809, 23.975], [2.413, 9.812, 22.581], [6.158, 10.234, 18.622], [10.384, 9.82, 22.374], [3.886, 2.807, 23.974], [10.092, 9.639, 20.174], [8.511, 7.535, 16.83], [10.77, 6.864, 18.344], [2.738, 1.06, 24.395], [11.66, 1.13, 20.802], [3.885, 6.305, 23.972], [11.802, 4.558, 22.859], [9.196, 1.136, 20.25], [9.138, 6.311, 23.959], [5.183, 8.058, 24.344], [6.548, 8.06, 22.869], [5.173, 2.758, 20.369], [5.182, 1.058, 24.35], [8.758, 8.12, 20.111], [3.464, 3.746, 16.808], [8.497, 2.233, 17.51], [10.385, 2.81, 22.377], [11.518, 4.516, 20.647], [2.416, 6.308, 22.576], [6.546, 1.059, 22.871], [7.448, 8.144, 18.321], [5.401, 11.301, 15.873], [3.794, 3.916, 19.696], [11.723, 2.56, 18.584], [5.13, 9.813, 22.389], [6.189, 2.626, 18.552], [11.473, 8.172, 20.688], [6.289, 4.406, 20.793], [3.726, 1.237, 17.774], [7.66, 9.81, 22.575], [6.549, 4.558, 22.868], [5.022, 2.527, 16.809], [6.226, 4.051, 16.385], [7.662, 2.808, 22.582], [8.917, 4.655, 16.396], [11.803, 8.06, 22.857], [5.14, 9.959, 20.337], [10.435, 8.063, 24.327], [7.992, 1.057, 24.393], [9.137, 9.811, 23.96], [10.388, 6.311, 22.374], [7.577, 4.247, 17.825], [2.738, 4.56, 24.395], [10.433, 1.062, 24.337], [5.134, 2.806, 22.388], [3.893, 1.133, 20.529], [2.372, 11.346, 19.203], [7.051, 6.051, 18.67], [9.14, 2.808, 23.964], [11.8, 1.062, 22.862], [5.182, 4.555, 24.344], [4.624, 9.869, 17.105], [10.463, 2.826, 20.265], [7.662, 6.311, 22.574], [7.993, 4.563, 24.39], [2.74, 8.057, 24.39], [5.976, 8.123, 20.536], [10.433, 4.561, 24.33], [10.098, 6.33, 16.542], [5.134, 6.305, 22.388], [7.742, 1.039, 18.916], [2.416, 2.81, 22.58], [7.994, 8.061, 24.388], [8.667, 9.886, 18.376], [5.131, 6.104, 20.019], [8.17, 9.957, 15.174], [8.445, 5.872, 13.354], [11.488, 4.772, 16.921], [12.286, 9.232, 13.898], [6.485, 1.062, 20.747], [2.06, 8.088, 18.362], [3.042, 8.914, 16.501], [11.433, 10.042, 18.68], [10.812, 7.064, 14.977], [9.112, 4.064, 19.383], [4.348, 6.265, 15.463], [5.839, 8.292, 17.09], [9.849, 6.204, 20.211], [10.363, 2.917, 16.598], [10.137, 1.984, 14.63]]}, "run_times": ["melt and quench of 2 cells with the learned potential PET-MAD, 64 runs (160 atoms): 2,176 to 5,678 s each on 4 vCPUs (AMD EPYC, Intel Xeon).", "r²SCAN relaxation in VASP, 126 runs (160 atoms): 1,190 to 7,216 s each on 16 vCPUs (AMD EPYC, Intel Xeon).", "HSE06 single point in VASP, 4 runs (160 atoms): 1,273 to 1,780 s each on 16 vCPUs (AMD EPYC, Intel Xeon)."]}